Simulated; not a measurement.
{"formula": "Pd2MnSi", "space_group": "Cmcm", "property": "electric field gradients and quadrupole couplings", "method": {"name": "r²SCAN", "program": "our DFT code", "known_error": "In our tests on 74 crystals, none a known magnet or with a U, 83 quadrupole couplings lay typically 10% from the measured ones, but small ones can be far off, and in four salts with nearly degenerate d orbitals Fe's Mössbauer splittings were mostly 1.6 to 3 times too large."}, "notes": ["The gradients are for atoms at rest. Vzz is the tensor's principal value of largest size. A coupling is the size of eQVzz/h, for the isotope's tabulated quadrupole moment Q (Stone, IAEA, INDC(NDS)-0833, 2021).", "The gradient at Pd is what is left of large parts that cancel. In our repeats of gradients over 0.3 × 10²¹ V/m² that passed our other checks, our DFT code's and VASP's sizes differed by over a quarter at 3 of 36 sites of Pd and 12 of 55 of Pt.", "The gradients are those of the magnetic state, whose order, uneven filling of the orbitals or slight distortion can give a site a gradient or an asymmetry that the structure's symmetry forbids. Where it makes a site's atoms differ, the largest is given. An NQR line leaves out the hyperfine field of that order, which would split it.", "The remaining notes are on the crystal's structure and ground state.", "r²SCAN can give a metal moments that are too large, or that the real one lacks, and can choose the wrong order."], "caution": "Some of these results are doubtful; see the notes after them.", "structure": {"cell": {"a": 3.277, "b": 10.059, "c": 7.106}, "sites": [["Pd", "8f", 0, 0.1355, 0.0469], ["Mn", "4c", 0, 0.4639, 0.25], ["Si", "4c", 0, 0.7446, 0.25]], "relaxed_in": "r²SCAN", "starting_structure": "a calculated one from the Alexandria database"}, "values": {"sites": {"Pd": {"Vzz_1e21_V_per_m2": 3.89, "asymmetry": 0.44, "isotope": "105Pd", "quadrupole_coupling_size_MHz": 62.1, "highest_NQR_line_MHz": 18.0}, "Mn": {"Vzz_1e21_V_per_m2": 2.49, "asymmetry": 0.18, "Vzz_axis": "along b (towards a neighbouring Si)", "isotope": "55Mn", "quadrupole_coupling_size_MHz": 19.9, "highest_NQR_line_MHz": 5.93}, "Si": {"Vzz_1e21_V_per_m2": -2.59, "asymmetry": 0.57}}}, "ground_state": {"method": "r²SCAN", "program": "our DFT code", "energy_above_hull_meV_per_atom": 19, "magnetic_order": "ferromagnetic"}, "notes_on_the_results": {"notes": ["By Löwdin's projections, Mn's d orbitals hold 5.46 electrons, and dxy + dx²−y² − (dxz + dyz)/2 − dz² is +0.05, with z along the axis of Vzz. These counts move charge from anions to cations, so they compare only between sites with like neighbours, and to about 0.03 electron. A positive imbalance makes Vzz more positive, but uneven p orbitals, which aren't counted, often outweigh it.", "At Pd and Si, a coarser mesh of k-points may change the gradient by up to a quarter, or by 0.04 × 10²¹ V/m² where it is small."]}, "run_times": {"this_property": ["Our DFT code, r²SCAN single point with electric field gradients, 2 runs (8 atoms, spin-polarised): 38 s (1,600 k-points) and 90 s (3,456 k-points) on 16 vCPUs (AMD EPYC).", "Our DFT code, r²SCAN single point (8 atoms, 800 k-points, spin-polarised): 32 s on 16 vCPUs (AMD EPYC).", "Together these used 43 vCPU-minutes."]}}